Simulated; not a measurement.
{"formula": "PtHg2", "space_group": "P4/mmm", "property": "relaxed structure and ground state", "method": {"name": "PBE0", "program": "dft", "in_general": "The crystal is relaxed with density functional theory in a plane-wave PAW code, using PBE0, a hybrid functional with a quarter of exact exchange, with spin. DFT starts from a learned potential's guess (PET-MAD or PET-OMat) where that lies near the starting structure, and from the starting structure too where the guess goes far. A few collinear magnetic orders are tried wherever a moment survives, and the relaxation keeps the starting symmetry unless such an order lowers it. All this is at 0 K, for perfectly ordered crystals, without zero-point energy, spin–orbit coupling, a Hubbard U or long-range dispersion forces. Here r²SCAN relaxes each crystal first and searches its magnetic orders. PBE0 then relaxes it again on a coarser k-mesh, and its energy is corrected to the usual mesh by the change that r²SCAN shows between the two. In HSE06, where we tested it, that leaves an error of about 2 meV per atom in an insulator, and up to 20 in a metal. Where both functionals give a crystal no moments and a gap of over 0.15 eV, and r²SCAN shows that the coarser mesh displaces its structure, that is corrected in the same way."}, "notes": ["PBE0 began from r²SCAN's result, and ran on a coarser k-mesh. Its energy is corrected to the usual mesh by the change that r²SCAN shows between the two, which in a metal leaves it uncertain by 5 to 20 meV per atom."], "values": {"volume_Å3_per_atom": 22.31, "density_g_per_cm3": 14.79, "formation_energy_eV_per_atom": -0.207, "band_gap_eV": 0.0, "magnetic_order": "none"}, "structure": {"cell": {"a": 4.755, "c": 2.96}, "sites": [["Pt", "1a", 0, 0, 0], ["Hg", "2e", 0, 0.5, 0.5]], "relaxed_in": "PBE0", "starting_structure": "a measured one from the Crystallography Open Database", "before_relaxation": {"space_group": "P4/mmm", "cell": {"a": 4.687, "c": 2.913}, "sites": [["Pt", "1a", 0, 0, 0], ["Hg", "2e", 0, 0.5, 0.5]]}}, "measured": ["Measured at an unlisted temperature: a = 4.687 Å and c = 2.913 Å (Monatshefte für Chemie 84, 211, 1953; COD 1523216). The relaxed volume is 4.6% larger."], "notes_on_the_results": {"notes": ["Relaxed PtHg₂: space group P4/mmm, 3 atoms in the primitive cell, 22.31 Å³ per atom, 14.79 g/cm³", "Neighbours: Pt has 8 Hg at 2.80 Å and 2 Pt at 2.96 Å. Hg has 4 Pt at 2.80 Å and 6 Hg (2 at 2.96 and 4 at 3.36 Å).", "Formation energy: −0.207 eV per atom, from fcc Pt (space group Fm-3m, ferromagnetic in the lowest state that our search found in PBE0, unlike the real metal) and bcc Hg (space group Im-3m; PBE0 puts this form 18 meV per atom lower than α-Hg).", "Magnetism: no moments. No lower state with moments came from a search in r²SCAN, or from a start with high spins in PBE0.", "r²SCAN had relaxed the crystal to 22.34 Å³ per atom.", "Band gap (PBE0): none, so it is a metal."]}, "run_times": {"this_calculation": ["r²SCAN single point, 6 runs (3 atoms): from 2 s (539 k-points) to 16 s (3,000 k-points) on 4 vCPUs, summing to 47 s.", "r²SCAN relaxation (3 atoms, 576 k-points, 5 steps): 39 s on 4 vCPUs (Intel Xeon).", "r²SCAN relaxation (3 atoms, 3,000 k-points, 6 steps): 13 s on 16 vCPUs (AMD EPYC).", "PBE0 single point, 3 runs (3 atoms, 539 k-points): from 35 s to 54 s (spin-polarised) on 16 vCPUs, summing to 2.2 min.", "PBE0 relaxation (3 atoms, 539 k-points, 4 steps): 2.6 min on 16 vCPUs (AMD EPYC).", "Together these used 86 vCPU-minutes."]}}